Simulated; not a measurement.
{"formula": "RbMg(CO3)F", "space_group": "P-62m", "property": "electronic permittivity and Born charges", "method": {"name": "HSE06 perturbation theory, with the ions held, on the structure from r²SCAN", "program": "dft", "known_error": "In our tests of HSE06 on 19 crystals without moments, the electronic permittivity was typically 2% from the measured one, and at worst 35% too low."}, "notes": ["The indices and the reflectance, at normal incidence, hold well below the gap and above the vibrations, and the polarisability is by Clausius and Mossotti's relation. A single permittivity is a mean over directions, and the single index and the reflectance follow from the mean electronic permittivity. The principal indices are listed lowest first, and the birefringence is their spread.", "Tensors have x along a and y in the plane of a and b, and a Born tensor is that of the atom at its site's listed position, with a row for each direction of the field. An element's sites are numbered in the structure's order.", "The structure's stability wasn't tested in HSE06.", "The remaining notes are on the crystal's structure and ground state.", "The gap in r²SCAN is typically 20 to 30% too narrow, by our tests."], "structure": {"cell": {"a": 9.017, "c": 3.934}, "sites": [["Rb", "3f", 0.3846, 0, 0], ["Mg", "3g", 0.7211, 0, 0.5], ["C", "1b", 0, 0, 0.5], ["C", "2d", "1/3", "2/3", 0.5], ["O", "3g", 0.1425, 0, 0.5], ["O", "6k", 0.2012, 0.6849, 0.5], ["F", "3f", 0.7233, 0, 0]], "relaxed_in": "r²SCAN", "starting_structure": "a measured one from the Crystallography Open Database"}, "values": {"electronic_permittivity": 2.3, "refractive_index": 1.52, "principal_refractive_indices": [1.437, 1.554, 1.554], "birefringence": 0.117, "reflectance_below_the_gap": 0.042, "electronic_polarisability_Å3_per_formula_unit": 6.66, "electronic_permittivity_tensor": [[2.42, 0, 0], [0, 2.42, 0], [0, 0, 2.06]], "born_charges_e": [{"site": "Rb", "mean": 1.26, "tensor": [[1.27, 0, 0], [0, 1.27, 0], [0, 0, 1.24]]}, {"site": "Mg", "mean": 2.19, "tensor": [[2.41, 0, 0], [0, 2.16, 0], [0, 0, 1.99]]}, {"site": "C1", "mean": 2.08, "tensor": [[2.92, 0, 0], [0, 2.92, 0], [0, 0, 0.4]]}, {"site": "C2", "mean": 2.19, "tensor": [[3.13, -0.07, 0], [0.07, 3.13, 0], [0, 0, 0.33]]}, {"site": "O1", "mean": -1.43, "tensor": [[-2.29, 0, 0], [0, -1.3, 0], [0, 0, -0.68]]}, {"site": "O2", "mean": -1.52, "tensor": [[-2.62, 0.19, 0], [0.11, -1.15, 0], [0, 0, -0.78]]}, {"site": "F", "mean": -1.14, "tensor": [[-1.06, 0, 0], [0, -1.02, 0], [0, 0, -1.34]]}]}, "ground_state": {"method": "r²SCAN", "program": "dft", "energy_above_hull_meV_per_atom": 0, "magnetic_order": "none"}, "run_times": {"this_property": ["HSE06 single point (21 atoms, 16 k-points): 19 s on 16 vCPUs (AMD EPYC).", "HSE06 DFPT permittivity and Born charges with their ground state (21 atoms, 16 k-points, further k-points of its own for the field's response): 58 s on 16 vCPUs (AMD EPYC).", "Together these used 21 vCPU-minutes."]}}